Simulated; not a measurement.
{"formula": "Bi4(BO3)4(O2)", "space_group": "P-1", "property": "relaxed structure and formation energy", "method": {"name": "r²SCAN", "program": "dft", "known_error": "On oxides and halides in our tests, it missed measured formation enthalpies by 0.07 eV per atom and volumes by 1% on average. Its competing phases and elements may have used any of our builds. Put on one zero, their energies agreed within 0.13 meV per atom in nine of ten, but about one magnetic run in fifty ended in another state."}, "notes": ["A learned potential took the relaxation's first steps, and DFT finished it. No distortion of lower symmetry was looked for, except any that an order of spins or orbitals brings, so the crystal may be unstable against one.", "The values with spin–orbit coupling rest on a further run, with no atom moved and the spins started along c. All the others leave it out. In our tests on four compounds of Pb, formation energies lay 0.12 eV per atom below measured enthalpies on average without the coupling, and 0.03 below with it.", "The hull is built from a list of measured and predicted phases of these elements, in the same method. Most of those were relaxed by a learned potential and then loosely by DFT, which in a few left the potential's cell as it was.", "The formula unit of a net moment is Bi₂B₂O₇.", "Without spin–orbit coupling, which lowers free atoms of Tl, Pb, Bi and Po, the cohesive energy is too high.", "A label such as Bi1 counts that element's sites, in the structure's order.", "The formation energy is relative to rhombohedral Bi, α-rhombohedral B and O₂ molecules.", "Where the moments lie on non-metals, the gap in r²SCAN can be far narrower than a hybrid functional's.", "r²SCAN can choose the wrong magnetic order, or give one to a crystal that really has none."], "caution": "Some of these results are doubtful; see the notes after them.", "values": {"formation_energy_eV_per_atom": -1.739, "energy_above_hull_meV_per_atom": 68, "cohesive_energy_eV_per_atom": 5.09, "band_gap_eV": 0.6, "gap_is_direct": false, "least_direct_gap_eV": 0.84, "density_g_per_cm3": 6.31, "volume_Å3_per_atom": 13.2, "magnetic_order": "ferromagnetic", "kind_of_order_is_decided_in_this_method": false, "net_moment_μB_per_formula_unit": 1.0, "formation_energy_with_spin_orbit_eV_per_atom": -1.649, "band_gap_with_spin_orbit_eV": 0.64, "dimensions_of_bonding": 3, "is_polar": false, "nearest_neighbours_Å": {"O–O": 1.21, "B–O": 1.36, "Bi–O": 2.13}, "neighbours": {"Bi1 and Bi2": "7 O (5 at 2.13 to 2.54 and 2 at 2.89 to 3.01 Å) [more O from 3.13 Å]", "B1 and B2": "3 O at 1.36 to 1.40 Å", "O1 and O3": "1 B at 1.36 to 1.38 Å and 2 Bi (1 at 2.13 to 2.25 and 1 at 2.89 Å)", "O2 and O6": "1 B at 1.38 Å and 2 Bi at 2.21 to 2.52 Å", "O4": "1 B at 1.40 Å and 2 Bi at 2.15 and 2.54 Å", "O5": "1 B at 1.39 Å and 3 Bi (1 at 2.27, 1 at 2.49 and 1 at 3.01 Å)", "O7": "1 O at 1.21 Å and 1 Bi at 2.98 Å (O–O–Bi 121°)"}, "shortest_distances_of_other_pairs_Å": {"Bi–B": 3.02, "Bi–Bi": 3.7}, "lowest_mixture_of_other_formulas": [{"formula": "Bi3B5O12", "space_group": "Pnma", "share_of_atoms": 0.519, "formation_energy_eV_per_atom": -2.15, "structure_is_from": "the Materials Project"}, {"formula": "Bi4O3(BO3)2", "space_group": "P2_1/c", "share_of_atoms": 0.39, "formation_energy_eV_per_atom": -1.764, "structure_is_from": "the Materials Project"}, {"formula": "O2", "space_group": "C2/m", "share_of_atoms": 0.091, "formation_energy_eV_per_atom": -0.028, "structure_is_from": "the Materials Project"}], "energy_above_that_mixture_meV_per_atom": 68}, "structure": {"cell": {"a": 6.425, "b": 6.504, "c": 7.984, "alpha": 109.87, "beta": 110.45, "gamma": 91.13}, "sites": [["Bi", "2i", 0.2025, 0.3381, 0.2056], ["Bi", "2i", 0.2669, 0.2101, 0.6365], ["B", "2i", 0.1717, 0.6605, 0.6276], ["B", "2i", 0.1889, 0.8373, 0.2364], ["O", "2i", 0.0307, 0.2046, 0.8837], ["O", "2i", 0.0999, 0.8158, 0.5477], ["O", "2i", 0.1173, 0.6303, 0.7713], ["O", "2i", 0.2936, 0.0523, 0.3616], ["O", "2i", 0.3022, 0.5113, 0.5599], ["O", "2i", 0.3231, 0.6743, 0.2351], ["O", "2i", 0.4827, 0.0103, 0.0721]], "relaxed_in": "r²SCAN", "before_relaxation": {"source": "a calculated one from the Alexandria database", "space_group": "P-1", "cell": {"a": 6.495, "b": 6.555, "c": 8.012, "alpha": 109.13, "beta": 111.14, "gamma": 90.66}, "sites": [["Bi", "2i", 0.2089, 0.3485, 0.2124], ["Bi", "2i", 0.2633, 0.2078, 0.6383], ["B", "2i", 0.1752, 0.658, 0.6281], ["B", "2i", 0.1861, 0.8422, 0.2321], ["O", "2i", 0.0359, 0.2085, 0.8856], ["O", "2i", 0.1068, 0.8182, 0.5514], ["O", "2i", 0.1146, 0.6156, 0.7642], ["O", "2i", 0.2827, 0.0585, 0.3541], ["O", "2i", 0.3116, 0.5139, 0.5643], ["O", "2i", 0.3296, 0.6866, 0.2334], ["O", "2i", 0.4828, 0.0191, 0.0749]]}}, "notes_on_the_results": {"notes": ["Another state ties with parallel spins, which are shown by convention.", "The lowest orders that were compared lie within 1 meV per magnetic atom of each other, so in this method the crystal would order only below about 10 K, if at all, unless other pairs of spins couple more strongly.", "Through its 7 O, Bi1 shares edges with 3 Bi, and corners with 2 Bi and 6 B. Through its 7 O, Bi2 shares edges with 3 Bi and 1 B, and corners with 2 Bi and 5 B. Through its 3 O, B1 shares an edge with 1 Bi, and corners with 5 Bi. Through its 3 O, B2 shares corners with 6 Bi.", "Another structure of this formula, one from the Materials Project in space group P-1 too but with its atoms arranged differently, lies 54 meV per atom above the crystal.", "The magnetic order is undecided, since the lowest states are too close to rank with confidence.", "The gap depends on the order: in r²SCAN and on the same k-points, another state, with opposed spins and no net moment, has a gap that is 0.14 eV wider.", "The band gap is indirect, from a point near k = (0.15, 0.44, −0.1) to the zone-boundary point k = (0.5, 0, −0.5). Both edges of the gap belong to the minority spin. The least direct gap within one spin lies at a point near k = (0.21, 0.42, −0.08). Here k is in the reciprocal axes of the conventional cell.", "Spin–orbit coupling changes the gap by at most a third, and on average narrows the direct gaps by under a third of the least one, so the bands are taken not to be inverted by it."]}, "run_times": {"relaxation_and_ground_state": ["The learned potential PET-MAD, first guess at the structure, which DFT may not use (22 atoms): 19 s on 4 vCPUs (AMD EPYC).", "r²SCAN single point, 13 runs: from 6 s (22 atoms, 48 k-points, light settings) to 16 s (44 atoms, 32 k-points, spin-polarised, light settings) on 16 vCPUs (AMD EPYC), summing to 2.5 min.", "r²SCAN relaxation, 7 runs: from 27 s (22 atoms, 150 k-points, spin-polarised, 2 steps) to 83 s (44 atoms, 75 k-points, spin-polarised, 5 steps) on 16 vCPUs (AMD EPYC), summing to 5.1 min.", "r²SCAN single point with band energies, 4 runs (22 atoms, spin-polarised): from 12 s (48 k-points, bands at 21 k-points) to 45 s (150 k-points, bands at 296 k-points) on 16 vCPUs (AMD EPYC), summing to 1.9 min.", "r²SCAN+SOC single point with band energies, 2 runs (22 atoms, 48 k-points): 42 s (with a search for the band edges over many further k-points) and 44 s (bands at 21 k-points) on 16 vCPUs (AMD EPYC).", "Together these used 3.0 vCPU-hours."]}}